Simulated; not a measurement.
{"formula": "Sc2PdAl", "space_group": "Fm-3m", "property": "relaxed structure and formation energy", "method": {"name": "r²SCAN", "program": "dft", "known_error": "On alloys and other crystals with few anions or none in our tests, it missed measured formation enthalpies by 0.05 eV per atom and volumes by 1.5% on average. Its competing phases and elements may have used any of our builds. Put on one zero, their energies agreed within 0.13 meV per atom in nine of ten, but about one magnetic run in fifty ended in another state."}, "notes": ["A learned potential took the relaxation's first steps, and DFT finished it. No distortion of lower symmetry was looked for, except any that an order of spins or orbitals brings, so the crystal may be unstable against one.", "The hull is built from a list of measured and predicted phases of these elements, in the same method. Most of those were relaxed by a learned potential and then loosely by DFT, which in a few left the potential's cell as it was.", "In our tests the cohesive energies of 22 transition metals missed by 0.4 eV per atom on average, and a compound carries its elements' errors in proportion.", "The states at the Fermi level are averaged over about 0.1 eV.", "The formation energy is relative to hcp Sc (ferromagnetic in r²SCAN, unlike the real metal; the moments lower that metal by about 40 meV per Sc atom), fcc Pd (ferromagnetic in r²SCAN, unlike the real metal; the moments lower that metal by about 10 meV per Pd atom) and fcc Al."], "values": {"formation_energy_eV_per_atom": -0.647, "energy_above_hull_meV_per_atom": 69, "cohesive_energy_eV_per_atom": 4.58, "band_gap_eV": 0.0, "states_at_fermi_level_per_eV_per_atom": 0.57, "unenhanced_sommerfeld_coefficient_mJ_per_K2_per_mol_of_atoms": 1.35, "density_g_per_cm3": 4.92, "volume_Å3_per_atom": 18.84, "magnetic_order": "none", "dimensions_of_bonding": 3, "is_polar": false, "nearest_neighbours_Å": {"Sc–Al": 2.9, "Sc–Pd": 2.9}, "neighbours": {"Sc": "4 Al at 2.90 Å, 4 Pd at 2.90 Å and 6 Sc at 3.35 Å", "Pd": "8 Sc at 2.90 Å and 6 Al at 3.35 Å", "Al": "8 Sc at 2.90 Å and 6 Pd at 3.35 Å"}, "lowest_mixture_of_other_formulas": [{"formula": "Sc11Pd4Al9", "space_group": "Cmmm", "share_of_atoms": 0.421, "formation_energy_eV_per_atom": -0.677, "structure_is_from": "Alexandria"}, {"formula": "Sc2Pd", "space_group": "Fd-3m", "share_of_atoms": 0.342, "formation_energy_eV_per_atom": -0.662, "structure_is_from": "the Materials Project"}, {"formula": "Sc6Pd5Al7", "space_group": "P6_3/mcm", "share_of_atoms": 0.237, "formation_energy_eV_per_atom": -0.864, "structure_is_by_analogy": true}], "energy_above_that_mixture_meV_per_atom": 69}, "structure": {"cell": {"a": 6.705}, "sites": [["Sc", "8c", 0.25, 0.25, 0.25], ["Pd", "4a", 0, 0, 0], ["Al", "4b", 0.5, 0.5, 0.5]], "relaxed_in": "r²SCAN", "before_relaxation": {"source": "a calculated one from the Alexandria database", "space_group": "Fm-3m", "cell": {"a": 6.723}, "sites": [["Sc", "8c", 0.25, 0.25, 0.25], ["Pd", "4a", 0, 0, 0], ["Al", "4b", 0.5, 0.5, 0.5]]}}, "notes_on_the_results": {"notes": ["Another structure of this formula, one from Alexandria in space group P4/mmm, lies 49 meV per atom below the crystal. That structure has a formation energy of −0.697 eV per atom and 18.6 Å³ per atom, and is listed with 4 atoms in its primitive cell. On its own mesh of k-points, that structure's gap is zero in r²SCAN.", "No lower state came from starting with parallel or opposed spins."]}, "run_times": {"relaxation_and_ground_state": ["The learned potential PET-MAD, first guess at the structure, which DFT may not use (4 atoms): 13 s on 4 vCPUs (AMD EPYC).", "r²SCAN single point, 8 runs: from 4 s (4 atoms, 432 k-points, light settings) to 17 s (8 atoms, 216 k-points, spin-polarised, light settings) on 4 vCPUs (Intel Xeon), summing to 66 s.", "r²SCAN relaxation, 2 runs (4 atoms, 5 steps): 8 s (8×8×8 k-mesh) and 13 s (14×14×14 k-mesh) on 4 vCPUs (Intel Xeon).", "r²SCAN single point with band energies (4 atoms, 9×9×9 k-mesh, bands at 108 k-points): 8 s on 4 vCPUs (Intel Xeon).", "Together these used 7.2 vCPU-minutes."]}}